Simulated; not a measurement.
{"formula": "Cs2RbCdF5", "space_group": "Immm", "property": "spin–orbit splittings at the band edges", "method": {"name": "r²SCAN with spin–orbit coupling", "program": "dft", "known_error": "In our tests on 11 semiconductors with no atom heavier than tellurium, r²SCAN's split-off energies were typically 5% under the measured ones (in Carrier and Wei, arXiv:cond-mat/0403409), while its gaps are usually too narrow, and its spin splittings have had only one test against measurement (Sakano et al., arXiv:1205.3005)."}, "notes": ["The bands, and so the gap, were made self-consistent with spin–orbit coupling, with no atom moved.", "The crystal has an inversion, which with time reversal keeps every level twofold, so no band's spins are split.", "Coordinates of k are in the reciprocal axes of the conventional cell.", "The remaining notes are on the crystal's structure and ground state.", "The gap of a halide in r²SCAN is typically 25 to 35% too narrow, by our tests."], "structure": {"cell": {"a": 4.393, "b": 6.479, "c": 13.92}, "sites": [["Cs", "4i", 0, 0, 0.287], ["Rb", "2b", 0, 0.5, 0.5], ["Cd", "2d", 0.5, 0, 0.5], ["F", "2c", 0.5, 0.5, 0], ["F", "8l", 0, 0.2575, 0.1148]], "relaxed_in": "r²SCAN", "starting_structure": "a calculated one from the Alexandria database"}, "values": {"r²SCAN_gap_without_the_coupling_eV": 4.98, "r²SCAN_gap_with_the_coupling_eV": 4.97, "valence_top_at": "near k = (0.5, 0.42, 0.17)", "conduction_bottom_at": "Γ", "valence_spin_splitting_meV": 0, "valence_spin_splitting_coefficient_α_eV_Å": 0, "conduction_spin_splitting_meV": 0, "conduction_spin_splitting_coefficient_α_eV_Å": 0}, "ground_state": {"method": "r²SCAN", "program": "dft", "energy_above_hull_meV_per_atom": 45, "magnetic_order": "none"}, "notes_on_the_results": {"notes": ["Without the coupling, neither edge is a threefold level that lies clear of the other bands, so no split-off energy is given."]}, "run_times": {"this_property": ["r²SCAN+SOC single point with band energies (9 atoms, 48 k-points, with a search for the band edges over many further k-points): 19 s on 16 vCPUs (Intel Xeon)."]}}